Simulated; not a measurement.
{"formula": "NiAlTe", "space_group": "R3m", "property": "Bader charges", "method": {"name": "r²SCAN+rVV10, with Bader's analysis of the density", "program": "our DFT code", "known_error": "In our tests on over 100 crystals, our DFT code's and VASP's mean charges of an element differed by 0.01 e in the median, and by about 0.3 e at most, in perchlorates, where our DFT code's match a calculation with all the electrons."}, "notes": ["Sites are numbered by element in the order of the structure's list, and are given only where an element's atoms differ by 0.05 e or more.", "A Bader charge is not an oxidation state: in a salt it's usually smaller, and in an alloy it also counts how the atoms share the space.", "Our own script averages the atoms' charges, and gives any maximum of the density on a bond between two like atoms of a non-metal or metalloid to those atoms.", "Electrons between the atoms, as in an electride, count as an atom's unless the density has a maximum there.", "The values leave out spin–orbit coupling."], "structure": {"cell": {"a": 4.032, "c": 25.077}, "sites": [["Ni", "3a", 0, 0, 0], ["Ni", "3a", 0, 0, 0.386], ["Al", "3a", 0, 0, 0.0956], ["Al", "3a", 0, 0, 0.6908], ["Te", "3a", 0, 0, 0.2826], ["Te", "3a", 0, 0, 0.4881]], "relaxed_in": "r²SCAN+rVV10", "starting_structure": "a calculated one from the Alexandria database"}, "values": {"mean_charges_e": {"Ni": -1.26, "Al": 1.93, "Te": -0.67}, "charges_of_unlike_sites_e": {"Te1": -0.32, "Te2": -1.02}, "mean_basin_volumes_Å3": {"Ni": 16.4, "Al": 6.6, "Te": 35.8}}, "ground_state": {"method": "r²SCAN+rVV10", "program": "our DFT code", "energy_above_hull_meV_per_atom": 22, "magnetic_order": "none"}, "run_times": {"this_property": ["Our DFT code, r²SCAN+rVV10 single point with Bader charges (6 atoms, 800 k-points): 34 s on 4 vCPUs (AMD EPYC)."]}}